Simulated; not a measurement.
{"formula": "NaSbI4", "space_group": "C2/m", "property": "band gap", "method": {"name": "HSE06, without phonons or spin–orbit coupling, but for the values that name the coupling", "program": "dft", "known_error": "In our tests on 31 oxides and halides of Zn, Cd, Ga, In, Ge, Sn or Sb, HSE06's gap was nearly always narrower than the measured one, by 0.55 eV on average."}, "notes": ["HSE06's band edges were sought on its k-mesh, at points where the ground state's bands lie at or near their edges, and where its own levels pointed to a narrower gap. So a place that symmetry doesn't fix is usually taken from those bands, and is only rough.", "The change that spin–orbit coupling makes to the gap is from HSE06 made self-consistent with it.", "Coordinates of k are in the reciprocal axes of the conventional cell."], "structure": {"cell": {"a": 15.806, "b": 4.348, "c": 7.729, "beta": 119.14}, "sites": [["Na", "2a", 0, 0, 0], ["Sb", "2d", 0, 0.5, 0.5], ["I", "4i", 0.1317, 0, 0.7854], ["I", "4i", 0.3751, 0, 0.6929]], "relaxed_in": "r²SCAN+rVV10", "starting_structure": "a calculated one from the Alexandria database"}, "values": {"band_gap_eV": 2.02, "gap_type": "indirect", "valence_top_at": "near k = (0.49, 0.25, −0.22)", "conduction_bottom_at": "zone-boundary point k = (1, 0, 0)", "least_direct_gap_eV": 2.17, "least_direct_gap_at": "zone-boundary point k = (1, 0, 0)", "band_gap_with_spin_orbit_eV": 1.74, "least_direct_gap_with_spin_orbit_eV": 1.83}, "ground_state": {"method": "r²SCAN+rVV10", "program": "dft", "energy_above_hull_meV_per_atom": 24, "band_gap_eV": 1.65, "band_gap_with_spin_orbit_eV": 1.36, "magnetic_order": "none"}, "run_times": {"this_property": ["HSE06 single point with band energies, 2 runs (6 atoms): 9 s (16 k-points, bands at 2 k-points) and 24 s (48 k-points, bands at 8 k-points) on 16 vCPUs.", "HSE06+SOC single point with band energies (6 atoms, 16 k-points, bands at 2 k-points): 53 s on 16 vCPUs (AMD EPYC).", "Together these used 23 vCPU-minutes."]}}